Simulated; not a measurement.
{"formula": "HfTa2C3", "space_group": "Immm", "property": "relaxed structure and formation energy", "method": {"name": "r²SCAN", "program": "dft", "known_error": "On alloys and other crystals with few anions or none in our tests, it missed measured formation enthalpies by 0.05 eV per atom and volumes by 1.5% on average. Its competing phases and elements may have used any of our builds. Put on one zero, their energies agreed within 0.13 meV per atom in nine of ten, but about one magnetic run in fifty ended in another state."}, "notes": ["A learned potential took the relaxation's first steps, and DFT finished it. No distortion of lower symmetry was looked for, except any that an order of spins or orbitals brings, so the crystal may be unstable against one.", "The values with spin–orbit coupling rest on a further run, with no atom moved. All the others leave it out.", "The hull is built from a list of measured and predicted phases of these elements, in the same method. Most of those were relaxed by a learned potential and then loosely by DFT, which in a few left the potential's cell as it was.", "In our tests the cohesive energies of 22 transition metals missed by 0.4 eV per atom on average, and a compound carries its elements' errors in proportion.", "The states at the Fermi level are averaged over about 0.1 eV.", "A label such as C1 counts that element's sites, in the structure's order.", "The formation energy is relative to hcp Hf, bcc Ta and graphite.", "Our list of phases has no other structure of this formula, so none was compared."], "values": {"formation_energy_eV_per_atom": -0.846, "energy_above_hull_meV_per_atom": 4, "cohesive_energy_eV_per_atom": 8.37, "band_gap_eV": 0.0, "states_at_fermi_level_per_eV_per_atom": 0.26, "unenhanced_sommerfeld_coefficient_mJ_per_K2_per_mol_of_atoms": 0.61, "density_g_per_cm3": 13.87, "volume_Å3_per_atom": 11.5, "magnetic_order": "none", "formation_energy_with_spin_orbit_eV_per_atom": -0.841, "band_gap_with_spin_orbit_eV": 0.0, "states_at_fermi_level_with_spin_orbit_per_eV_per_atom": 0.26, "dimensions_of_bonding": 3, "is_polar": false, "nearest_neighbours_Å": {"Ta–C": 2.25, "Hf–C": 2.26}, "neighbours": {"Hf": "6 C (2 at 2.26 and 4 at 2.28 Å), 10 Ta (8 at 3.18 and 2 at 3.21 Å) and 2 Hf at 3.19 Å [HfC₆ octahedron]", "Ta": "6 C (4 at 2.25 and 2 at 2.26 Å), 7 Ta (1 at 3.16, 2 at 3.19 and 4 at 3.21 Å) and 5 Hf (4 at 3.18 and 1 at 3.21 Å) [TaC₆ octahedron]", "C1": "4 Ta at 2.25 Å and 2 Hf at 2.26 Å", "C2": "4 Ta (2 at 2.25 and 2 at 2.26 Å) and 2 Hf at 2.28 Å"}, "lowest_mixture_of_other_formulas": [{"formula": "HfTa5C6", "space_group": "C2/m", "share_of_atoms": 0.5, "formation_energy_eV_per_atom": -0.771, "structure_is_from": "Alexandria"}, {"formula": "HfTaC2", "space_group": "R-3m", "share_of_atoms": 0.5, "formation_energy_eV_per_atom": -0.931, "structure_is_from": "the Materials Project"}], "energy_above_that_mixture_meV_per_atom": 4}, "structure": {"cell": {"a": 3.192, "b": 4.511, "c": 9.583}, "sites": [["Hf", "2a", 0, 0, 0], ["Ta", "4i", 0, 0, 0.3349], ["C", "2d", 0.5, 0, 0.5], ["C", "4j", 0.5, 0, 0.1702]], "relaxed_in": "r²SCAN", "before_relaxation": {"source": "a calculated one from the Alexandria database", "space_group": "Immm", "cell": {"a": 3.195, "b": 4.539, "c": 9.612}, "sites": [["Hf", "2a", 0, 0, 0], ["Ta", "4i", 0, 0, 0.3345], ["C", "2d", 0.5, 0, 0.5], ["C", "4j", 0.5, 0, 0.1703]]}}, "notes_on_the_results": {"notes": ["Through its 6 C, Hf shares edges with 2 Hf and 10 Ta, and corners with 2 Hf (Hf–C–Hf 180°) and 4 Ta. Through its 6 C, Ta shares edges with 5 Hf and 7 Ta, and corners with 2 Hf and 4 Ta (Ta–C–Ta 178 to 180°).", "The relaxed crystal is itself among the listed phases, one from Alexandria.", "No lower state came from starting with parallel spins."]}, "run_times": {"relaxation_and_ground_state": ["The learned potential PET-MAD, first guess at the structure, which DFT may not use (6 atoms): 12 s on 4 vCPUs (Intel Xeon).", "r²SCAN single point, 4 runs (6 atoms): from 4 s (480 k-points, light settings) to 11 s (480 k-points, spin-polarised, light settings) on 4 vCPUs, summing to 28 s.", "r²SCAN single point (6 atoms, 1,280 k-points): 4 s on 16 vCPUs (AMD EPYC).", "r²SCAN relaxation, 2 runs (6 atoms, 5 steps): 16 s (540 k-points) and 23 s (1,280 k-points) on 4 vCPUs (Intel Xeon).", "r²SCAN single point with band energies (6 atoms, 576 k-points, bands at 478 k-points): 24 s on 4 vCPUs (Intel Xeon Platinum 8488C).", "r²SCAN single point with density of states (6 atoms, 243 k-points, 1,944-point k-mesh for the density of states): 10 s on 4 vCPUs (Intel Xeon Platinum 8375C).", "r²SCAN+SOC single point with density of states (6 atoms, 243 k-points, 1,944-point k-mesh for the density of states): 9 s on 16 vCPUs (AMD EPYC).", "Together these used 11 vCPU-minutes."]}}